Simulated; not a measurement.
{"formula": "La3YO6", "space_group": "Ia-3", "property": "point defect", "of": {"defect": "interstitial La"}, "method": {"name": "DD-RSH-CAM supercell at one k-point, with the atoms relaxed from where r²SCAN left them after a search in PBEsol, and corrected for its size", "program": "VASP 6.6.1, with our DFT code for the band gap and the permittivities, and pydefect 0.10.1 for the correction", "known_error": "This sort of defect wasn't checked systematically, but donors' levels deeper than 0.1 eV were 0.4 eV from measured ones on average, and anion vacancies' 0.2 eV; those tests had no relaxation in the hybrid."}, "notes": ["Where La has a partly filled d or f shell, its levels are less sure, since its starting structures and spins come from semilocal functionals, and a hybrid too can misplace such a shell. Much of the conduction-band bottom lies on La, whose 4f levels r²SCAN misplaces, so the defect's levels are less sure than usual.", "Each charge's spin was chosen at a k-point that splits degenerate levels, and in PBEsol unless another came close there, so a higher one may be the true one. Only its likeliest places were calculated, so a lower one may have been missed. Only the nearest neighbours are listed, so longer bonds may be left out.", "In our tests on nine oxides of Zn, Cd or main-group metals, DD-RSH-CAM's gap was always wider than the measured one, by 0.7 eV on average. So this gap may be too wide, and levels may lie nearer one edge or both than is given.", "The remaining notes are on the crystal's structure and ground state.", "The gap in r²SCAN is typically 20 to 30% too narrow, by our tests."], "caution": "Some of these results are doubtful; see the notes after them.", "structure": {"cell": {"a": 11.192}, "sites": [["La", "24d", 0.2815, 0, 0.25], ["Y", "8a", 0, 0, 0], ["O", "48e", 0.0954, 0.1343, 0.6266]], "relaxed_in": "r²SCAN", "starting_structure": "an ordered model of a disordered alloy, made by putting other elements into a structure from the Materials Project or the Crystallography Open Database and relaxing it with the learned potential PET-OMat"}, "values": {"host_band_gap_eV": 5.87, "stable_charges": [3, 2, 0], "further_charges_may_be_stable": true, "transition_levels": [{"charges": "+3/+2", "above_valence_band_eV": 4.4, "below_conduction_band_eV": 1.46}, {"charges": "+2/0", "above_valence_band_eV": 4.92, "below_conduction_band_eV": 0.95}], "capture_of_a_carrier": {"charge_before": 2, "captures": "hole", "zero_phonon_line_eV": 4.4, "relaxation_energy_eV": 0.97, "mean_phonon_energy_meV": 49, "huang_rhys_factor": 19.9, "classical_barrier_to_nonradiative_capture_eV": 3.03, "emission_peak_if_radiative_eV": 3.43, "emission_width_at_300_K_eV": 0.6}}, "ground_state": {"method": "r²SCAN", "program": "our DFT code", "energy_above_hull_meV_per_atom": 23, "magnetic_order": "none"}, "notes_on_the_results": {"notes": ["Charges from +3 to −1 were calculated, in a supercell of 80 atoms whose images lie 11.2 Å apart. There, at one mean-value k-point, away from Γ, VASP relaxed 24 defect structures with PBEsol, and then, with r²SCAN, the best at each charge that the defect held. A relaxation stops, often at its first step in the second functional, once it is predicted to gain under 4 meV more in the first or 8 meV in the second, and that gain is counted. One that runs out of steps may have up to 50 meV left. The size correction (after Kumagai and Oba) uses a static permittivity of 16.4.", "VASP then relaxed the perfect cell and six of the defect's structures in DD-RSH-CAM, on the same lattice. The perfect cell's atoms moved by up to 0.02 Å, which gained 0.10 eV, and the defect's structures were given the same moves beforehand. The valence-band top is the perfect cell's highest level, moved by r²SCAN's step from its k-point to the true top. The gap of 5.87 eV is DD-RSH-CAM's by our DFT code on r²SCAN's structure, plus the 0.05 eV by which relaxing widened it at the cell's k-point. DD-RSH-CAM's share of exact exchange falls from 100% at short range to 25% at long range, which is the inverse of the crystal's electronic permittivity, and is half way between at 0.4 Å.", "With r²SCAN, VASP also ran the states that are stable or nearly so in a larger supercell, of 160 atoms whose images lie 15.8 Å apart, but not every run there finished and came to rest. So they all keep the first cell's energies.", "As the Fermi level rises through the gap, the defect's charge goes from +3 to +2, then 0. (+3/+2) lies 4.40 eV above the valence-band top and 1.46 eV below the conduction-band bottom. (+2/0) lies 4.92 eV above the valence-band top and 0.95 eV below the conduction-band bottom. It takes more than one electron at once, but there the charge +1 lies 0.10 eV higher, so near that a negative U isn't shown. No negative state was found to be stable in the gap.", "Counting from the valence-band top, the study from r²SCAN's energies, in HSE06's gap of 4.5 eV, has (+3/+2) at 3.23 eV; (+2/0) unsettled at 3.98 eV. That puts (+3/+2) 1.29 eV below HSE06's conduction-band bottom. That study's energy at a charge of +2 isn't plain r²SCAN's, whose self-interaction tends to spread a carrier. The trapped electron's energy is taken from its orbital, as calculated in the same structure without that carrier. Not all of that study's levels are settled.", "At a charge of +3, it has 6 O at 2.32 to 2.54 Å. At a charge of +2, with one unpaired electron and 56% of the atoms' spin on one Y, it has 6 O at 2.30 to 2.62 Å, and one Y atom has moved 0.8 Å away from it. At a charge of 0, with three unpaired electrons, it has 6 O at 2.26 to 2.61 Å.", "The defect's own relaxation in DD-RSH-CAM gained 0.08 eV at +3, 0.08 eV at +2, 0.09 eV at +1, 0.09 eV at 0 and 0.03 eV at −1. With self-interaction taken out, the study in r²SCAN traps an electron 1.29 eV from the conduction-band bottom, at a charge of +2. Methods can differ by half an eV or more on such a carrier, even on one structure.", "At a charge of +2 the defect can capture a hole from the valence-band top, which frees 4.40 eV. The atoms then move, by 3.7 amu^½ Å in mass-weighted distance, and give 0.97 eV to phonons, so the emission peaks at 3.43 eV. Of that relaxation, 0.21 eV is the correction for the cell's size, mostly for the ions' polarisation beyond it. The motion and its forces are only those within the cell. By the forces that set off that motion, the phonons' mean energy is 49 meV, and so the Huang–Rhys factor is 20. That makes the band 0.51 eV wide at half its height in the cold, and 0.60 eV at 300 K. The two states' parabolas cross 3.0 eV up, which is the classical barrier to capture without light. Any error in DD-RSH-CAM's gap passes into these energies. Stiff modes rule the phonons' mean energy, so the Huang–Rhys factor is a lower bound. This hybrid's light wasn't checked against measurement.", "The remaining notes are on the crystal's structure and ground state.", "Another structure of this formula, one built by analogy in space group R-3, lies 20 meV per atom below the crystal."]}, "run_times": {"this_property": ["Our DFT code, r²SCAN DFPT permittivity and Born charges with their ground state (40 atoms, 3×3×3 k-mesh, further k-points of its own for the field's response): 42 s on 16 vCPUs (AMD EPYC).", "Our DFT code, RPA@r²SCAN dielectric matrix at one q-point with its ground state (40 atoms, 1 k-point, 2,924 empty bands, 100 eV screening cutoff): 2.3 min on 16 vCPUs (AMD EPYC).", "Our DFT code, DD-RSH-CAM single point (40 atoms, 2×2×2 k-mesh): 1.8 min on 16 vCPUs (AMD EPYC).", "Our DFT code, DD-RSH-CAM's screened stand-in single point with band energies (40 atoms, 2×2×2 k-mesh, bands at 1 k-point): 3.5 min on 16 vCPUs (AMD EPYC).", "Our DFT code, r²SCAN single point (40 atoms, 3×3×3 k-mesh): 16 s on 4 vCPUs (AMD EPYC).", "Our DFT code, HSE06 single point with band energies (40 atoms, 2×2×2 k-mesh, bands at 1 k-point): 2.9 min on 16 vCPUs (AMD EPYC).", "Our DFT code, r²SCAN single point with band energies (40 atoms, 3×3×3 k-mesh, bands at 4 k-points): 8 s on 16 vCPUs (AMD EPYC).", "Our DFT code, r²SCAN DFPT Γ-point phonons, permittivity and Born charges with their ground state (40 atoms, 3×3×3 k-mesh, further k-points of its own for the field's response): 2.1 min on 16 vCPUs (AMD EPYC).", "pydefect, finite-size charge corrections, 40 runs: 2 to 6 s each on 4 vCPUs, summing to 2.0 min.", "Its runs, timed or not, include those on the perfect crystal, and the semilocal search for the defect's structures."]}}